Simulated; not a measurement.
{"formula": "Na3MnIn3O8", "space_group": "R-3m", "property": "band gap", "method": {"name": "HSE06, without phonons or spin–orbit coupling", "program": "dft", "known_error": "In our tests on 44 magnetic insulators of 3d metals, HSE06 missed the measured gap, mostly an edge of absorption, by 0.7 eV on average, and was usually too wide."}, "notes": ["Whether the gap is direct is judged in the zone of the magnetic cell, which is twice as large as the crystal's primitive cell and folds its bands.", "Excitations within a partly filled d shell can absorb light far below this gap.", "HSE06 with spin–orbit coupling isn't set up here for magnets.", "Spin–orbit coupling, which is left out, may change this gap.", "The remaining notes are on the crystal's structure and ground state.", "r²SCAN+U can choose the wrong magnetic order, or give one to a crystal that really has none."], "structure": {"cell": {"a": 6.327, "c": 16.351}, "sites": [["Na", "9d", 0.5, 0, 0.5], ["Mn", "3a", 0, 0, 0], ["In", "9e", 0.5, 0, 0], ["O", "6c", 0, 0, 0.2627], ["O", "18h", 0.149, 0.851, 0.0652]], "relaxed_in": "r²SCAN+U (U = 1.7 eV on Mn)", "starting_structure": "a calculated one from the Alexandria database"}, "values": {"band_gap_eV": 3.72, "gap_type": "indirect", "least_direct_gap_eV": 3.82, "band_gap_with_spin_orbit_eV": null, "sizes_of_the_largest_moments_within_atomic_spheres_μB": {"Mn": 2.77}}, "ground_state": {"method": "r²SCAN+U", "program": "dft", "energy_above_hull_meV_per_atom": 20, "band_gap_eV": 2.59, "magnetic_order": "antiferromagnetic"}, "run_times": {"this_property": ["HSE06 single point with band energies (30 atoms, 24 k-points, bands at 6 k-points, spin-polarised): 2.2 min on 16 vCPUs (Intel Xeon)."]}}